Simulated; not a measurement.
{"formula": "HfTi3N2", "space_group": "C2/m", "property": "orbital make-up of the electronic states", "method": {"name": "r²SCAN, with Löwdin's projections of the states", "program": "our DFT code", "known_error": "In our tests on 61 crystals, our DFT code and VASP agreed within 0.05 eV on a centre and 1 point on a share nine times in ten, but another choice of orbitals often changes a share by 10 to 60% of itself, and typically moves a centre by 0.1 eV, or by 0.3 for an early metal's d and 0.7 for a metal's p."}, "notes": ["Our DFT code projects the states on free atoms' orbitals, made orthogonal by Löwdin's method, and our own script averages over energy, so counts and shares are approximate.", "A shell's centre is the mean energy of the middle 80% of its filled states, over all its element's atoms, and its marks are the means around their 10% and 90% points. Its count includes its share of the bonds, so a formally empty shell has one too.", "What a shell has below the lowest energy that is counted, as in the 2s bands of N, O and F, is left out, so its count can be short.", "Energies are from the Fermi level, and states are counted down to −12 eV. A shell may have gaps between its marks, so its centre is a mean and needn't be a level. Weight in a distant band can pull a mark far out, and the centre too.", "Densities of states are of both spins, and are converged to about 5%, except beside narrow peaks and in dips. Those at the Fermi level are averaged over about 0.1 eV, so beside a steep edge they take in its tail.", "The rest of the states lies in shells that aren't named, such as most elements' outer s, or in no orbital, as between the atoms. Most metals' empty p shells aren't projected on, so their neighbours' counts and shares take in part of that weight.", "These states are calculated without spin–orbit coupling, which would split Hf 5d."], "caution": "The crystal's structure or ground state is in some doubt; see the notes after the results.", "structure": {"cell": {"a": 12.756, "b": 3.109, "c": 10.192, "beta": 128.44}, "sites": [["Hf", "4i", 0.1165, 0, 0.4381], ["Ti", "4i", 0.1249, 0, 0.9335], ["Ti", "4i", 0.36, 0, 0.2855], ["Ti", "4i", 0.3689, 0, 0.8043], ["N", "4i", 0.2471, 0, 0.3677], ["N", "4i", 0.4978, 0, 0.2409]], "relaxed_in": "r²SCAN", "starting_structure": "a calculated one from the Alexandria database"}, "values": {"filled_shells": {"Hf 5d": {"electrons_per_atom": 2.6, "centre_eV": -3.71, "lower_mark_eV": -6.7, "upper_mark_eV": -0.8}, "Ti 3d": {"electrons_per_atom": 2.7, "centre_eV": -1.77, "lower_mark_eV": -5.5, "upper_mark_eV": -0.2}, "N 2p": {"electrons_per_atom": 4.1, "centre_eV": -5.46, "lower_mark_eV": -6.9, "upper_mark_eV": -4.0}}, "states_at_the_fermi_level_per_eV_per_atom": 0.66, "mean_states_per_eV_per_atom_in_ranges_from_the_fermi_level": {"−1.5 to 0 eV": 0.68, "−0.3 to 0 eV": 0.65, "0 to 0.3 eV": 0.72, "0 to 1.5 eV": 0.69}, "shares_at_the_fermi_level_percent": {"Ti 3d": 83, "Hf 5d": 7, "N 2p": 4, "the rest": 6}, "states_at_the_fermi_level_per_eV_per_atom_of_its_element": {"Hf 5d": 0.28, "Ti 3d": 1.1, "N 2p": 0.082}}, "ground_state": {"method": "r²SCAN", "program": "our DFT code", "energy_above_hull_meV_per_atom": 110, "magnetic_order": "none"}, "notes_on_the_results": {"notes": ["Within 1.5 eV of the Fermi level the density of states, per eV and atom and averaged over about 0.1 eV, is highest (0.90) at +0.70 eV. Within 1.5 eV of the Fermi level it is lowest (0.56) at −0.55 eV.", "The remaining notes are on the crystal's structure and ground state.", "Another structure of this formula, one from OQMD in space group Amm2, lies 81 meV per atom below the crystal."]}, "run_times": {"this_property": ["Our DFT code, r²SCAN single point with density of states (12 atoms, 12×12×12 k-mesh, 22×22×22 k-mesh for the density of states): 3.2 min on 16 vCPUs (AMD EPYC)."]}}